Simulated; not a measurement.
{"formula": "C13H15N3O2S", "space_group": "P-1", "property": "band gap", "method": {"name": "HSE06, without phonons or spin–orbit coupling, but for the values that name the coupling", "program": "dft", "known_error": "In our tests on crystals of molecules or rare-gas atoms, HSE06's gap was 2 to 4.6 eV narrower than our G₀W₀'s and 3.8 narrower than one measured band gap, though 0.3 above one edge of absorption."}, "notes": ["HSE06's band edges were sought on its k-mesh, at points where the ground state's bands lie at or near their edges, and where its own levels pointed to a narrower gap. So a place that symmetry doesn't fix is usually taken from those bands, and is only rough.", "Coordinates of k are in the reciprocal axes of the conventional cell."], "values": {"band_gap_eV": 5.24, "gap_type": "indirect", "valence_top_at": "zone-boundary point k = (0.5, 0, −0.5)", "conduction_bottom_at": "near k = (0.16, −0.33, 0.16)", "least_direct_gap_eV": 5.29, "least_direct_gap_at": "near k = (−0.43, 0.32, 0.16)", "band_gap_with_spin_orbit_eV": 5.23}, "structure": {"cell": {"a": 5.724, "b": 8.92, "c": 12.37, "alpha": 92.4, "beta": 94.03, "gamma": 89.85}, "sites": [["C", "2i", 0.037, 0.3895, 0.2346], ["C", "2i", 0.061, 0.7658, 0.9277], ["C", "2i", 0.0718, 0.76, 0.2658], ["C", "2i", 0.0847, 0.9313, 0.2836], ["C", "2i", 0.1125, 0.71, 0.8247], ["C", "2i", 0.1477, 0.2791, 0.0309], ["C", "2i", 0.2142, 0.6519, 0.4431], ["C", "2i", 0.2314, 0.8675, 0.9921], ["C", "2i", 0.2402, 0.4357, 0.1904], ["C", "2i", 0.2972, 0.3805, 0.0886], ["C", "2i", 0.3085, 0.7793, 0.5214], ["C", "2i", 0.3124, 0.9909, 0.2638], ["C", "2i", 0.4464, 0.1897, 0.4896], ["H", "2i", -0.0093, 0.4335, 0.3132], ["H", "2i", 0.0505, 0.0177, 0.77], ["H", "2i", 0.0262, 0.6423, 0.4518], ["H", "2i", 0.0442, 0.9658, 0.366], ["H", "2i", 0.1018, 0.2765, 0.7149], ["H", "2i", 0.09, 0.7305, 0.1804], ["H", "2i", 0.1442, 0.944, 0.0473], ["H", "2i", 0.1951, 0.2359, 0.9521], ["H", "2i", 0.2108, 0.8831, 0.5091], ["H", "2i", 0.2728, 0.7453, 0.7916], ["H", "2i", 0.2884, 0.7485, 0.6048], ["H", "2i", 0.2997, 0.5476, 0.4655], ["H", "2i", 0.332, 0.9331, 0.9391], ["H", "2i", 0.3568, 0.8023, 0.0418], ["H", "2i", 0.4566, 0.4163, 0.0552], ["O", "2i", 0.424, 0.5027, 0.6567], ["O", "2i", 0.4699, 0.3454, 0.8175], ["N", "2i", 0.2522, 0.1636, 0.5007], ["N", "2i", 0.2517, 0.6792, 0.3298], ["N", "2i", 0.4967, 0.0343, 0.2491], ["S", "2i", 0.4251, 0.569, 0.2625]], "relaxed_in": "r²SCAN+rVV10", "starting_structure": "a measured one from the Crystallography Open Database"}, "ground_state": {"method": "r²SCAN+rVV10", "program": "dft", "energy_above_hull_meV_per_atom": 246, "band_gap_eV": 4.41, "magnetic_order": "none"}, "notes_on_the_results": {"notes": ["The gap with spin–orbit coupling is HSE06's, less the 0.01 eV that the coupling takes from the gap in r²SCAN on this structure.", "The remaining notes are on the crystal's structure and ground state.", "Its volume ends 7% smaller than in the measured structure from which it began. The calculation leaves out thermal and zero-point expansion."]}, "run_times": {"this_property": ["HSE06 single point with band energies (68 atoms, 12 k-points, bands at 9 k-points): 29 s on 32 vCPUs (Intel Xeon).", "r²SCAN single point, 2 runs (68 atoms): 6 s (16 k-points) and 34 s (80 k-points) on 16 vCPUs (Intel Xeon).", "r²SCAN single point with band energies, 3 runs (68 atoms, 16 k-points): from 11 s (bands at 30 k-points) to 27 s (bands at 81 k-points) on 16 vCPUs, summing to 54 s.", "r²SCAN+SOC single point with band energies (68 atoms, 16 k-points, with a search for the band edges over many further k-points): 47 s on 16 vCPUs (Intel Xeon).", "Together these used 53 vCPU-minutes.", "Of these, the runs added for a study of the band edges with spin–orbit coupling (methods run: r²SCAN, r²SCAN+SOC) used 38 vCPU-minutes.", "A calculation may also rest on runs that weren't added for it."]}}